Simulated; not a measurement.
{"material": "amorphous SiO₂/largely crystalline HfO₂ with an oxide layer of 75% Al and 25% Ac", "family": "dipole layers between amorphous silica and largely crystalline hafnia", "design": {"dopant": "Ac", "codopant": "Al", "share": 75}, "added_cations_1e14_per_cm2": {"Ac": 1.81, "Al": 5.44}, "method": "Learned potentials made this structure. NEP89 quenched the two films, and PET-MAD relaxed them, and then, with every mass set to 25 u, melted the middle of the stack at 5000 K, held it at 3200 K for 4.5 ps, cooled it to 1400 K in 9 ps and then to 100 K, and relaxed it. r²SCAN at 500 eV (PAW, Γ point, dipole correction) then relaxed it for up to 12 steps, towards 0.12 eV/Å. Atoms tagged 0 stayed where the potentials put them, and those tagged 2 moved as one body. The undoped stacks' and crystalline oxides' values were calculated beforehand in the DFT code, with the same PAW files. A threshold shift is the vacuum step of a blank, which is the same stack with a layer of HfO₂, less this stack's.", "check_against_measurements": "This method missed its check: for six elements, differences between mean shifts were 0.32 V off, where 0.25 was allowed and predicting no change gives 0.44. That supports a large change's direction, and not its size. The other quantities are unchecked. No measured shift was compared for Ac. Measured with Al alone, in other stacks: +40 mV for each 10¹⁴/cm² (Suarez-Segovia et al., IEEE Electron Device Letters), and +0.12 V for 0.56 nm of its oxide (Zheng et al., IEEE Transactions on Electron Devices, 2022).", "limits": "There is no silicon channel, gate metal or fixed charge, and the layer was put at the interface by hand. The potentials have no explicit long-range electrostatics. PET-MAD's energies favour large dipoles more than r²SCAN's do, so it probably exaggerates differences between layers. The slab's free faces can set its gap. The melt's height is fixed by an assumed volume for each oxide, which the added thickness mostly repeats.", "note": "This is one small glass. Its step scatters from glass to glass by 0.6 to 1.2 V, depending on the layer, so only the mean of many is a prediction. A state's shares are as the DFT code divides it among the atoms, and another division would give other shares.", "zero_of_the_shifts": "The blank only adds HfO₂ to HfO₂, which should shift nothing, yet its vacuum step lies 0.26 ± 0.05 V from that of the stack with no layer, for an unknown cause. So the zero of these shifts is unsure by about that much, and those from the blank were mostly more negative than the measured ones. This layer's mean shift is negative from the blank and positive from the stack with no layer, so the calculation doesn't show which way it moves a threshold.", "threshold_shift_of_all_cells_V": {"mean": -0.082, "standard_error": 0.082, "cells": 128, "mean_from_the_stack_with_no_layer": 0.183}, "r2SCAN": {"vacuum_step_hafnia_less_silica_eV": -1.054, "slab_gap_eV": 4.516, "highest_filled_state_shares": {"O": 0.95, "Si": 0.0, "Hf": 0.05, "Al": 0.0, "Ac": 0.0}, "lowest_empty_state_shares": {"O": 0.4, "Si": 0.0, "Hf": 0.59, "Al": 0.0, "Ac": 0.0}, "threshold_shift_V": -0.874, "largest_force_left_eV_per_angstrom": 0.097, "dopants": {"Ac": {"effective_coordination_number": 6.6, "oxygen_bond_angstrom": 2.583, "share_of_its_oxygens_on_Si": 0.33, "share_of_its_oxygens_on_Hf": 0.58}, "Al": {"effective_coordination_number": 4.05, "oxygen_bond_angstrom": 1.782, "share_of_its_oxygens_on_Si": 0.43, "share_of_its_oxygens_on_Hf": 0.43}}, "Si_O_Si_bridges": 43, "oxygens_on_one_Si": 10, "O_O_bonds": 0}, "structure_from_the_learned_potentials": {"cell_angstrom": [10.5, 10.5, 29.0], "elements": "O O O O Si O O Si Si Si O O Si O O O O Si Si O O O O O Si Si O Si O O O O O Si Si Si O Si Si Si Si O O O O O O Si O O O O O O O O O O Si Si Si O O Si O O Si O O O Si O O O O O Hf O O Hf O O O O Hf O O O O O O O Hf O Hf O Hf O O Hf O O Hf Hf Hf Hf O Hf Hf O O Hf O O Hf O O O O O O Hf Hf O Hf O O O O O Hf Hf Hf O O Hf O Hf O O Hf O O O O O O Al Al O O Ac O Al Ac O O O Al O O Al Al O", "tags": "10110100000110001001000101100101011111111000110110010101111011101001000121111222212212211111221112221112111221121212212121112112121222221221122211111111111111111111", "positions_angstrom": [[2.245, 5.896, 10.693], [8.428, 9.501, 7.602], [1.348, 2.638, 9.686], [10.039, 6.258, 13.643], [6.46, 1.243, 6.126], [5.841, 8.4, 11.637], [7.334, 5.438, 5.843], [0.918, 10.482, 6.64], [5.293, 10.36, 8.371], [8.407, 6.592, 6.301], [3.147, 2.494, 6.209], [8.083, 6.882, 11.844], [7.454, 8.324, 11.456], [2.041, 4.934, 6.179], [6.105, 4.55, 8.093], [6.341, 0.931, 7.718], [4.965, 10.24, 9.968], [0.314, 2.493, 8.453], [7.405, 8.448, 8.298], [1.632, 0.08, 10.18], [0.814, 1.424, 7.363], [8.409, 8.034, 5.471], [5.873, 8.886, 7.909], [4.77, 5.311, 10.214], [0.693, 5.272, 7.047], [4.504, 9.094, 11.061], [5.272, 1.214, 12.248], [3.574, 0.929, 6.254], [9.287, 2.164, 8.846], [5.25, 2.722, 9.909], [3.861, 0.274, 7.73], [1.894, 1.896, 12.272], [2.281, 0.068, 5.742], [0.598, 9.536, 9.431], [2.604, 9.688, 13.637], [9.347, 5.924, 12.218], [6.354, 5.252, 13.901], [0.942, 6.468, 9.915], [8.995, 1.162, 10.137], [5.136, 6.387, 13.859], [1.345, 1.532, 10.836], [7.872, 6.982, 7.794], [10.147, 10.115, 5.692], [5.003, 0.852, 5.456], [3.487, 9.504, 12.256], [0.715, 8.075, 10.073], [0.218, 3.897, 7.712], [6.081, 2.108, 11.197], [10.147, 1.488, 11.374], [9.927, 5.966, 6.276], [1.153, 6.205, 8.275], [3.816, 7.831, 10.296], [7.592, 0.254, 5.466], [1.052, 10.12, 13.404], [3.555, 4.084, 8.22], [7.488, 1.359, 10.65], [4.193, 6.287, 12.528], [6.482, 3.411, 12.057], [7.296, 4.07, 13.255], [6.264, 4.364, 6.461], [3.775, 6.338, 10.953], [9.64, 10.224, 9.732], [10.241, 5.818, 10.834], [4.898, 4.13, 9.133], [7.939, 9.36, 12.582], [6.743, 2.852, 6.011], [3.355, 4.049, 6.594], [8.685, 4.469, 12.536], [0.94, 9.397, 7.844], [4.732, 4.597, 5.906], [8.635, 9.6, 5.993], [7.66, 8.552, 9.877], [4.615, 9.596, 21.728], [8.563, 0.794, 19.859], [7.967, 8.927, 15.45], [9.604, 4.288, 16.166], [7.334, 0.008, 16.348], [7.384, 0.85, 23.488], [2.086, 9.594, 21.522], [0.844, 2.596, 23.111], [7.383, 7.852, 23.5], [3.556, 2.481, 17.729], [7.383, 4.345, 23.494], [4.94, 4.35, 23.537], [4.645, 0.816, 18.283], [4.94, 7.844, 23.539], [4.619, 2.598, 21.723], [8.526, 7.902, 19.786], [5.984, 7.897, 19.774], [5.989, 0.842, 19.767], [3.122, 4.34, 19.862], [3.277, 7.816, 19.872], [6.089, 2.597, 23.117], [9.862, 9.596, 21.731], [2.418, 6.767, 15.709], [3.035, 6.616, 17.628], [7.265, 2.575, 19.413], [4.942, 0.849, 23.539], [7.335, 6.105, 21.539], [6.087, 9.596, 23.12], [8.958, 1.181, 16.213], [8.744, 6.064, 17.981], [9.927, 0.91, 18.184], [0.838, 6.097, 23.113], [2.052, 2.598, 19.228], [1.879, 9.593, 19.356], [0.818, 0.892, 19.683], [3.5, 7.846, 22.008], [6.083, 6.097, 23.12], [6.227, 4.209, 18.932], [5.774, 7.8, 14.161], [8.748, 7.848, 22.022], [6.337, 1.785, 17.421], [7.333, 9.598, 21.535], [7.171, 6.079, 19.338], [4.618, 6.098, 21.72], [10.196, 4.35, 23.542], [8.873, 2.767, 18.194], [2.137, 7.85, 23.486], [0.516, 9.644, 17.82], [9.864, 6.1, 21.727], [2.051, 6.014, 19.405], [7.196, 9.585, 19.508], [3.283, 0.913, 19.838], [3.504, 4.348, 22.005], [8.522, 9.676, 17.92], [5.905, 9.604, 17.735], [2.09, 2.599, 21.522], [5.894, 6.441, 17.696], [2.137, 4.344, 23.479], [4.662, 7.908, 18.284], [3.505, 0.847, 22.006], [8.751, 4.349, 22.02], [10.197, 0.848, 23.54], [9.866, 2.6, 21.728], [0.842, 9.594, 23.112], [0.747, 7.643, 19.308], [8.754, 0.848, 22.017], [2.137, 0.844, 23.476], [4.223, 5.922, 15.15], [9.793, 7.928, 17.962], [2.087, 6.103, 21.526], [10.194, 7.845, 23.544], [7.339, 2.602, 21.533], [3.336, 0.435, 14.418], [10.489, 2.269, 14.314], [0.956, 2.143, 17.501], [4.913, 1.189, 13.974], [9.543, 4.432, 18.229], [2.62, 8.334, 14.544], [3.396, 9.638, 17.975], [2.242, 2.642, 15.476], [8.537, 4.443, 19.926], [0.417, 1.185, 13.071], [5.754, 4.122, 16.457], [1.587, 5.049, 15.158], [4.615, 2.674, 14.904], [7.632, 3.162, 14.576], [10.378, 5.624, 15.252], [0.326, 6.982, 16.371], [0.741, 4.552, 18.811], [9.166, 2.728, 15.375], [6.964, 9.058, 14.029], [6.184, 0.12, 14.643]]}, "structure_after_r2SCAN": {"cell_angstrom": [10.5, 10.5, 29.0], "elements": "O O O O Si O O Si Si Si O O Si O O O O Si Si O O O O O Si Si O Si O O O O O Si Si Si O Si Si Si Si O O O O O O Si O O O O O O O O O O Si Si Si O O Si O O Si O O O Si O O O O O Hf O O Hf O O O O Hf O O O O O O O Hf O Hf O Hf O O Hf O O Hf Hf Hf Hf O Hf Hf O O Hf O O Hf O O O O O O Hf Hf O Hf O O O O O Hf Hf Hf O O Hf O Hf O O Hf O O O O O O Al Al O O Ac O Al Ac O O O Al O O Al Al O", "tags": "10110100000110001001000101100101011111111000110110010101111011101001000121111222212212211111221112221112111221121212212121112112121222221221122211111111111111111111", "positions_angstrom": [[2.307, 5.965, 10.698], [8.428, 9.501, 7.602], [1.377, 2.672, 9.649], [10.101, 6.45, 13.466], [6.46, 1.243, 6.126], [5.896, 8.536, 11.657], [7.334, 5.438, 5.843], [0.918, 10.482, 6.64], [5.293, 10.36, 8.371], [8.407, 6.592, 6.301], [3.147, 2.494, 6.209], [8.066, 6.889, 11.737], [7.494, 8.37, 11.424], [2.041, 4.934, 6.179], [6.105, 4.55, 8.093], [6.341, 0.931, 7.718], [5.0, 10.303, 9.952], [0.314, 2.493, 8.453], [7.405, 8.448, 8.298], [1.699, 0.113, 10.122], [0.814, 1.424, 7.363], [8.409, 8.034, 5.471], [5.873, 8.886, 7.909], [4.796, 5.322, 10.2], [0.693, 5.272, 7.047], [4.552, 9.164, 11.037], [5.359, 1.202, 12.165], [3.574, 0.929, 6.254], [9.287, 2.164, 8.846], [5.288, 2.738, 9.9], [3.861, 0.274, 7.73], [2.021, 1.953, 12.183], [2.281, 0.068, 5.742], [0.651, 9.556, 9.432], [2.731, 9.88, 13.581], [9.387, 6.005, 12.096], [6.524, 5.341, 13.738], [1.008, 6.508, 9.893], [9.054, 1.158, 10.142], [5.33, 6.481, 13.756], [1.424, 1.556, 10.784], [7.872, 6.982, 7.794], [10.147, 10.115, 5.692], [5.003, 0.852, 5.456], [3.482, 9.611, 12.149], [0.817, 8.111, 10.083], [0.218, 3.897, 7.712], [6.166, 2.117, 11.148], [10.228, 1.509, 11.354], [9.927, 5.966, 6.276], [1.153, 6.205, 8.275], [3.928, 7.879, 10.25], [7.592, 0.254, 5.466], [1.164, 10.284, 13.456], [3.555, 4.084, 8.22], [7.542, 1.333, 10.618], [4.324, 6.408, 12.475], [6.62, 3.387, 12.024], [7.449, 4.125, 13.163], [6.264, 4.364, 6.461], [3.846, 6.4, 10.921], [9.691, 10.222, 9.74], [10.266, 5.868, 10.721], [4.898, 4.13, 9.133], [8.1, 9.38, 12.504], [6.743, 2.852, 6.011], [3.355, 4.049, 6.594], [8.818, 4.518, 12.412], [0.94, 9.397, 7.844], [4.732, 4.597, 5.906], [8.635, 9.6, 5.993], [7.675, 8.607, 9.852], [5.056, 9.921, 21.477], [8.986, 1.112, 19.62], [8.278, 9.102, 15.345], [9.881, 4.599, 15.992], [7.708, 0.272, 16.147], [7.825, 1.175, 23.237], [2.527, 9.919, 21.271], [1.285, 2.922, 22.859], [7.825, 8.177, 23.249], [3.991, 2.804, 17.498], [7.825, 4.67, 23.243], [5.382, 4.675, 23.286], [5.045, 1.116, 18.06], [5.382, 8.169, 23.288], [5.061, 2.924, 21.472], [8.949, 8.233, 19.561], [6.396, 8.202, 19.541], [6.394, 1.145, 19.556], [3.535, 4.662, 19.614], [3.697, 8.134, 19.634], [6.53, 2.922, 22.866], [10.304, 9.921, 21.48], [2.672, 6.965, 15.567], [3.406, 6.903, 17.431], [7.684, 2.862, 19.176], [5.383, 1.174, 23.288], [7.776, 6.43, 21.288], [6.529, 9.921, 22.869], [9.342, 1.42, 16.007], [9.136, 6.394, 17.776], [10.351, 1.223, 17.954], [1.28, 6.422, 22.862], [2.482, 2.925, 18.968], [2.286, 9.898, 19.105], [1.247, 1.208, 19.442], [3.942, 8.172, 21.757], [6.525, 6.423, 22.869], [6.631, 4.504, 18.777], [6.012, 7.863, 14.13], [9.189, 8.173, 21.77], [6.77, 2.055, 17.229], [7.775, 9.923, 21.284], [7.568, 6.375, 19.105], [5.059, 6.424, 21.469], [10.637, 4.676, 23.29], [9.29, 3.072, 17.95], [2.578, 8.175, 23.235], [0.918, 9.959, 17.577], [10.305, 6.425, 21.476], [2.438, 6.328, 19.181], [7.594, 9.893, 19.283], [3.706, 1.237, 19.594], [3.945, 4.673, 21.754], [8.914, 9.997, 17.71], [6.296, 9.901, 17.53], [2.532, 2.924, 21.271], [6.271, 6.72, 17.486], [2.578, 4.669, 23.228], [5.069, 8.202, 18.054], [3.947, 1.172, 21.754], [9.193, 4.674, 21.769], [10.638, 1.173, 23.288], [10.308, 2.926, 21.476], [1.284, 9.919, 22.861], [1.159, 7.971, 19.059], [9.195, 1.173, 21.766], [2.578, 1.17, 23.225], [4.423, 5.991, 15.03], [10.167, 8.258, 17.748], [2.529, 6.428, 21.275], [10.636, 8.17, 23.293], [7.78, 2.928, 21.282], [3.535, 0.596, 14.316], [10.72, 2.588, 14.142], [1.362, 2.474, 17.262], [5.137, 1.265, 13.894], [9.935, 4.752, 17.998], [2.872, 8.53, 14.463], [3.793, 9.949, 17.737], [2.552, 2.953, 15.161], [8.971, 4.755, 19.676], [0.537, 1.331, 13.044], [5.986, 4.343, 16.331], [1.788, 5.33, 14.892], [4.934, 2.798, 14.708], [7.858, 3.318, 14.521], [10.606, 5.922, 15.046], [0.627, 7.264, 16.155], [1.143, 4.88, 18.559], [9.448, 3.019, 15.264], [7.193, 9.128, 13.994], [6.434, 0.223, 14.528]]}, "run_times": ["melt and quench of 2 cells with the learned potential PET-MAD, 64 runs (164 atoms): 2,962 to 7,570 s each on 4 vCPUs (AMD EPYC).", "r²SCAN relaxation, 128 runs (164 atoms): 256 to 1,338 s each on 16 vCPUs (AMD EPYC, Intel Xeon).", "HSE06 single point, 4 runs (164 atoms): 573 to 1,251 s each on 16 vCPUs (AMD EPYC, Intel Xeon)."]}